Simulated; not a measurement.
{"formula": "Rb4MgCdSn2", "space_group": "C2/m", "property": "spin–orbit splittings at the band edges", "method": {"name": "r²SCAN with spin–orbit coupling", "program": "dft", "known_error": "In our tests on 11 semiconductors with no atom heavier than tellurium, r²SCAN's split-off energies were typically 5% under the measured ones (in Carrier and Wei, arXiv:cond-mat/0403409), while its gaps are usually too narrow, and its spin splittings have had only one test against measurement (Sakano et al., arXiv:1205.3005)."}, "notes": ["The bands, and so the gap, were made self-consistent with spin–orbit coupling, with no atom moved.", "The crystal has an inversion, which with time reversal keeps every level twofold, so no band's spins are split.", "Coordinates of k are in the reciprocal axes of the conventional cell."], "caution": "The crystal's structure or ground state is in some doubt; see the notes after the results.", "values": {"r²SCAN_gap_without_the_coupling_eV": 0.39, "r²SCAN_gap_with_the_coupling_eV": 0.4, "valence_top_at": "zone-boundary point k = (0, 1, 0)", "conduction_bottom_at": "Γ", "valence_spin_splitting_meV": 0, "valence_spin_splitting_coefficient_α_eV_Å": 0, "conduction_spin_splitting_meV": 0, "conduction_spin_splitting_coefficient_α_eV_Å": 0}, "structure": {"cell": {"a": 8.902, "b": 11.492, "c": 6.648, "beta": 90.23}, "sites": [["Rb", "8j", 0.1393, 0.3303, 0.7468], ["Mg", "2a", 0, 0, 0], ["Cd", "2c", 0, 0, 0.5], ["Sn", "4i", 0.2507, 0, 0.7508]], "relaxed_in": "r²SCAN", "starting_structure": "a calculated one from the Open Quantum Materials Database"}, "ground_state": {"method": "r²SCAN", "program": "dft", "energy_above_hull_meV_per_atom": 0, "magnetic_order": "none"}, "notes_on_the_results": {"notes": ["Without the coupling, neither edge is a threefold level that lies clear of the other bands, so no split-off energy is given.", "The remaining notes are on the crystal's structure and ground state.", "In r²SCAN, a gap as narrow as this crystal's is often half the real one, or less."]}, "run_times": {"this_property": ["r²SCAN+SOC single point with band energies (8 atoms, 48 k-points, with a search for the band edges over many further k-points): 15 s on 16 vCPUs (Intel Xeon)."]}}